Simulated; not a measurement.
{"formula": "In2TeO6", "space_group": "P321", "property": "point defect", "of": {"defect": "O vacancy", "site": ["O", "6g", 0.1285, 0.5887, 0.2677]}, "method": {"name": "r²SCAN supercell at one k-point, searched from several starting structures in PBEsol, corrected for its size, and set against HSE06's band edges", "program": "VASP 6.6.1, with our DFT code for the band edges and the permittivity, and pydefect 0.10.1 for the correction", "known_error": "Seven anion vacancies' levels were 0.6 eV from measured ones on average; formation energies were 0.5 eV off for Schottky and Frenkel pairs, nearly all in halides, and a like calculation of neutral oxygen vacancies was 0.8 eV off."}, "notes": ["The remaining notes are on the crystal's structure and ground state.", "The gap of an oxide of Zn, Cd, In or tetravalent Sn in r²SCAN is often half the real one."], "caution": "Some of these results are doubtful; see the notes after them.", "values": {"host_band_gap_eV": 3.09, "stable_charges": [2, 1, 0], "further_charges_may_be_stable": true, "transition_levels": [{"charges": "+2/+1", "above_valence_band_eV": 2.0, "below_conduction_band_eV": 1.09}, {"charges": "+1/0", "above_valence_band_eV": 2.19, "below_conduction_band_eV": 0.89}], "formation_energy_with_fermi_level_at_valence_band_top_eV": {"+2": -2.54, "+1": -0.54, "0": 1.65}, "formation_energy_with_fermi_level_in_mid_gap_eV": 0.55, "growth_for_these_energies": {"favours_the_defect": "most", "chemical_potentials_from_elements_at_0_K_eV": {"O": -1.6}, "in_equilibrium_with": ["solid In₂O₃ from the Materials Project", "solid In₂(TeO₃)₃ from the Materials Project"]}, "opposite_growth": {"chemical_potentials_from_elements_at_0_K_eV": {"O": -1.1}, "in_equilibrium_with": ["O₂ gas at 1000 K and 1 bar"], "adds_to_formation_energy_eV": 0.5}, "unpaired_electrons": {"+2": 0, "+1": 1, "0": 0}, "capture_of_a_carrier": {"charge_before": 1, "captures": "hole", "zero_phonon_line_eV": 2.0, "relaxation_energy_eV": 1.14, "mean_phonon_energy_meV": 47, "huang_rhys_factor": 24.3, "classical_barrier_to_nonradiative_capture_eV": 0.16, "emission_peak_if_radiative_eV": 0.85, "emission_width_at_300_K_eV": 0.64}}, "structure": {"cell": {"a": 8.923, "c": 4.845}, "sites": [["In", "3e", 0.3698, 0, 0], ["In", "3f", 0.7065, 0, 0.5], ["Te", "1a", 0, 0, 0], ["Te", "2d", "1/3", "2/3", 0.4913], ["O", "6g", 0.0864, 0.2059, 0.2194], ["O", "6g", 0.1285, 0.5887, 0.2677], ["O", "6g", 0.2206, 0.46, 0.7148]], "relaxed_in": "r²SCAN", "starting_structure": "a calculated one from the Materials Project"}, "ground_state": {"method": "r²SCAN", "program": "our DFT code", "energy_above_hull_meV_per_atom": 0, "magnetic_order": "none"}, "notes_on_the_results": {"notes": ["Charges from +2 to 0 were calculated, in a supercell of 81 atoms whose images lie 10.2 Å apart. There, at one mean-value k-point, away from Γ, VASP relaxed eight defect structures with PBEsol, and then, with r²SCAN, the best at each charge that the defect held. A relaxation stops, often at its first step in the second functional, once it is predicted to gain under 4 meV more in the first or 8 meV in the second, and that gain is counted. One that runs out of steps may have up to 50 meV left. The size correction (after Kumagai and Oba) uses a static permittivity of 11.3 to 11.7 by axis. Of three sites it is on the one that is lowest at a charge of +2, by 0.06 and 0.23 eV in PBEsol. Its other charges were started only there, and on another site its levels may differ.", "Aligned by the mean electrostatic potential, HSE06's valence-band top lies 0.82 eV below r²SCAN's, and its conduction-band bottom 0.24 eV above r²SCAN's, whose gap is 2.03 eV with the supercell's settings. These values leave out spin–orbit coupling, which hardly changes the ground state's gap. Unless it is said below, a deep level stays put while those edges move, so its depth changes by that edge's shift.", "At a charge of +2, its nearest Te (at first 1.93 Å away) moves about 0.25 Å outwards, and its 2 nearest In (at first 2.14 to 2.21 Å away) move about 0.25 Å outwards. At a charge of +1, with one unpaired electron and 82% of the atoms' spin on one Te and four O, its nearest Te (at first 1.93 Å away) moves by under 0.05 Å on average, and its 2 nearest In (at first 2.14 to 2.21 Å away) move about 0.2 Å outwards. At a charge of 0, its nearest Te (at first 1.93 Å away) moves about 0.2 Å inwards, and its 2 nearest In (at first 2.14 to 2.21 Å away) move about 0.15 Å outwards.", "At a charge of +1 the defect can capture a hole from the valence-band top, which frees 2.00 eV. The atoms then move, by 3.5 amu^½ Å in mass-weighted distance, and give 1.14 eV to phonons, so the emission peaks at 0.85 eV. Of that relaxation, 0.26 eV is the correction for the cell's size, mostly for the ions' polarisation beyond it. The motion and its forces are only those within the cell. By the forces that set off that motion, the phonons' mean energy is 47 meV, and so the Huang–Rhys factor is 24. That makes the band 0.54 eV wide at half its height in the cold, and 0.64 eV at 300 K. The two states' parabolas cross 0.16 eV up, which is the classical barrier to capture without light. Any error in HSE06's gap passes into these energies. Stiff modes rule the phonons' mean energy, so the Huang–Rhys factor is a lower bound. The hole is taken from its band's edge, though by this method it first traps itself in this crystal, by 0.70 eV, which would lower the zero-phonon line by as much. In our tests in GaN, this method's emission peaks were 0.15 to 0.9 eV too low.", "No run was made at a negative charge, since the search stops where PBEsol shows no level of the defect's own for more electrons, so such a state isn't ruled out.", "O₂ is taken as no richer than at 1000 K and 1 bar, and all else is at 0 K. With the Fermi level less than 1.27 eV above the valence-band top its energy is below zero, so it would form until it had pushed the Fermi level back.", "The charge +1 is stable by only 0.10 eV, which is within this method's error, so it may not be stable at all. HSE06 often makes so wide a gap too narrow, by a few tenths of an eV or, in the widest, by over 2 eV, so levels may lie further from one edge or both than is given, and one just inside the true gap may be missed. The edges' error also passes into the formation energies of charged states, and of those with a shallow or localised carrier.", "The remaining notes are on the crystal's structure and ground state.", "An estimate puts this formula's other structure higher. It rests on a stored DFT result in our DFT code's r²SCAN+rVV10, shifted by a fit to the scale of our DFT code's r²SCAN. Only the shift depends on a structure that a learned potential relaxed."]}, "run_times": {"this_property": ["Our DFT code, r²SCAN single point (27 atoms, 36 k-points): 20 s on 4 vCPUs (Intel Xeon 6975P-C).", "Our DFT code, HSE06 single point with band energies (27 atoms, 36 k-points, bands at 1 k-point): 66 s on 16 vCPUs (AMD EPYC).", "Our DFT code, r²SCAN single point with band energies (27 atoms, 72 k-points, bands at 4 k-points): 27 s on 4 vCPUs (Intel Xeon 6975P-C).", "Our DFT code, r²SCAN DFPT Γ-point phonons, permittivity and Born charges with their ground state (27 atoms, 45 k-points, further k-points of its own for the field's response): 2.2 min on 16 vCPUs (AMD EPYC).", "pydefect, finite-size charge corrections, 10 runs: 2 to 4 s each on 4 vCPUs, summing to 26 s.", "Its runs, timed or not, include those on the perfect crystal, and any on an element, but not those behind its hull of competing phases."]}}